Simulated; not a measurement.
{"material": "amorphous Mg₀.₇Si₀.₃O₀.₉₅N₀.₂₄ on InAlAs₂", "family": "amorphous insulators on silicon, germanium and other cubic channels", "design": {"channel": "InAlAs2", "host": "Mg", "guest": "Si", "share": 0.3, "nitrogen": 0.2}, "what": "one periodic stack of amorphous Mg₀.₇Si₀.₃O₀.₉₅N₀.₂₄ and InAlAs₂(001), with two interfaces", "formula": "Al24In24Mg58As40N22O87Si25", "method": "A stack is periodic, with two abrupt interfaces on InAlAs₂(001), and has no native oxide, interlayer, hydrogen or fixed charge. Both of the channel's faces end in Al and In. The insulator has just enough extra anions to take the electrons of the faces' cut bonds. The channel is an unstrained, ordered cell of eight atoms, and not a random alloy. The insulator was melted and quenched between the faces by the learned potential PET-MAD, with every mass set to 25 u, under restraints that keep the channel whole, its back bonds free of anions, the anions apart and the film unpolarised. Then r²SCAN relaxed it for up to about eight steps at one k-point, with the channel's inner planes held, and lined up the two sides by the potentials at their atoms. The insulator's edges are medians over 6 cells of the glass alone, which PET-MAD quenched and r²SCAN relaxed. They are from PBE0 with 1/ε∞ of exact exchange, in one snapshot of PET-MAD's zero-point and 300 K vibrations. The channel's edges are HSE06's at r²SCAN's lattice, with the valence edge raised as spin–orbit coupling raises r²SCAN's. The code is our DFT code, but for the channel's lattice and spin–orbit shift and the glass's ε∞, which are VASP's.", "check_against_measurements": {"summary": "This method failed its check, against internal photoemission from one group on 12 channels and photoemission from seven groups on silicon. Between channels, a change in the insulator's conduction edge over the channel's valence edge was 0.68 eV off (root mean square), where 0.5 was allowed and predicting no change gives 0.70. A change of insulator was 0.69 eV off for electrons, against 0.64, and 0.87 for holes, against 0.92. Without silica, both were about twice as far off as predicting no change. Against internal photoemission, the conduction edges of insulators other than silica lay 0.5 eV too low on silicon, on average, and 0.5 eV too high on germanium. Barriers for holes were 0.7 eV too high on average, and Al₂O₃'s and HfO₂'s on silicon 0.9 to 2.3 eV too high. Nine of the alloy channels weren't compared, SiGe among them. The channel's gap, which the barrier for electrons subtracts, is unchecked, as are the density, the permittivity and the bonds.", "properties": {}}, "caveats": ["The potential feels no long-range field, and it sets where the ions near the interface end up, and so the interface's dipole. Melting eight pairs again in r²SCAN moved their mean barriers by up to 0.7 eV, and the standard errors leave that out.", "A stack has a gap if r²SCAN gives it over 0.3 eV at its one k-point. The others are averaged in, and the mean is unsound if they are the majority.", "By our own rule, a cell is partly crystallised if its cations' strongest Bragg peak is over half a perfect crystal's. Glassy ones have 0.15 to 0.4 of it, and some lie between.", "The hybrid's gaps of these glasses can miss those of real films by about 2 eV either way. Silica's is 9.9 eV against a measured 8.9 (Afanas'ev and Stesmans, 2000)."], "this_stack": {"electron_barrier_ev": 2.331, "hole_barrier_ev": 1.683, "r2scan_gap_at_one_k_point_ev": 1.042}, "mean_of_all_stacks": {"electron_barrier_ev": 1.688, "hole_barrier_ev": 2.33, "percent_with_a_gap": 90.0}, "partly_crystallised": false, "strongest_bragg_peak_of_the_cations": 0.152, "mean_atom_of_the_channel_faces": {"bonds_to_insulator_anions": 1.75, "bonds_to_insulator_cations": 0.562, "bonds_along_the_face": 0.0, "share_with_under_four_bonds": 0.25}, "largest_force_left_ev_angstrom": 0.111, "quench_ps": 13.8, "structure_from_learned_potential": {"lattice_angstrom": [[11.771, 0.0, 0.0], [0.0, 11.771, 0.0], [0.0, 0.0, 34.444]], "sites_fractional": [["Al", 0.0425, 0.0141, 0.4315], ["In", 0.2237, 0.235, 0.4192], ["Al", 0.9673, 0.4782, 0.4344], ["In", 0.2942, 0.7833, 0.426], ["Al", 0.5035, 0.9843, 0.4271], ["In", 0.7682, 0.2686, 0.417], ["Al", 0.5167, 0.5253, 0.4293], ["In", 0.7236, 0.7198, 0.4196], ["As", 0.0977, 0.3791, 0.3839], ["As", 0.39, 0.1243, 0.386], ["As", 0.1241, 0.8724, 0.3867], ["As", 0.3919, 0.6274, 0.3836], ["As", 0.6029, 0.3766, 0.3855], ["As", 0.8983, 0.1173, 0.3851], ["As", 0.6124, 0.8692, 0.3804], ["As", 0.8934, 0.6219, 0.3874], ["Al", 0.9988, 0.2484, 0.3404], ["In", 0.2522, 0.0022, 0.3421], ["Al", 0.0047, 0.752, 0.3429], ["In", 0.2476, 0.4986, 0.3431], ["Al", 0.4965, 0.2482, 0.3417], ["In", 0.754, 0.0015, 0.3416], ["Al", 0.498, 0.7459, 0.3389], ["In", 0.7485, 0.4991, 0.3424], ["As", 0.1142, 0.125, 0.299], ["As", 0.3858, 0.375, 0.299], ["As", 0.1142, 0.625, 0.299], ["As", 0.3858, 0.875, 0.299], ["As", 0.6142, 0.125, 0.299], ["As", 0.8858, 0.375, 0.299], ["As", 0.6142, 0.625, 0.299], ["As", 0.8858, 0.875, 0.299], ["Al", 0.0, 0.0, 0.2563], ["In", 0.25, 0.25, 0.2563], ["Al", 0.0, 0.5, 0.2563], ["In", 0.25, 0.75, 0.2563], ["Al", 0.5, 0.0, 0.2563], ["In", 0.75, 0.25, 0.2563], ["Al", 0.5, 0.5, 0.2563], ["In", 0.75, 0.75, 0.2563], ["As", 0.1142, 0.375, 0.2136], ["As", 0.3858, 0.125, 0.2136], ["As", 0.1142, 0.875, 0.2136], ["As", 0.3858, 0.625, 0.2136], ["As", 0.6142, 0.375, 0.2136], ["As", 0.8858, 0.125, 0.2136], ["As", 0.6142, 0.875, 0.2136], ["As", 0.8858, 0.625, 0.2136], ["Al", 0.0, 0.25, 0.1709], ["In", 0.25, 0.0, 0.1709], ["Al", 0.0, 0.75, 0.1709], ["In", 0.25, 0.5, 0.1709], ["Al", 0.5, 0.25, 0.1709], ["In", 0.75, 0.0, 0.1709], ["Al", 0.5, 0.75, 0.1709], ["In", 0.75, 0.5, 0.1709], ["As", 0.1142, 0.125, 0.1282], ["As", 0.3858, 0.375, 0.1282], ["As", 0.1142, 0.625, 0.1282], ["As", 0.3858, 0.875, 0.1282], ["As", 0.6142, 0.125, 0.1282], ["As", 0.8858, 0.375, 0.1282], ["As", 0.6142, 0.625, 0.1282], ["As", 0.8858, 0.875, 0.1282], ["Al", 0.9934, 0.0055, 0.0828], ["In", 0.2472, 0.2529, 0.0845], ["Al", 0.0101, 0.4959, 0.0854], ["In", 0.257, 0.7401, 0.0848], ["Al", 0.5018, 0.0003, 0.0866], ["In", 0.7564, 0.2421, 0.0836], ["Al", 0.5064, 0.4983, 0.0846], ["In", 0.7472, 0.7542, 0.0865], ["As", 0.137, 0.3921, 0.0378], ["As", 0.3937, 0.1323, 0.0437], ["As", 0.1144, 0.8666, 0.0392], ["As", 0.4058, 0.6309, 0.0399], ["As", 0.6096, 0.3643, 0.0404], ["As", 0.8968, 0.1328, 0.0347], ["As", 0.6212, 0.885, 0.0445], ["As", 0.8848, 0.6213, 0.0463], ["Al", 0.0141, 0.2932, 0.9905], ["In", 0.2929, 0.9659, 0.0114], ["Al", 0.0212, 0.7103, 0.0037], ["In", 0.3148, 0.4796, 0.9942], ["Al", 0.5039, 0.2377, 0.9893], ["In", 0.7199, 0.0349, 0.9984], ["Al", 0.5064, 0.7771, 0.9971], ["In", 0.7865, 0.4537, 0.0099], ["Si", 0.6352, 0.3195, 0.8678], ["Mg", 0.851, 0.6026, 0.7893], ["Mg", 0.4675, 0.6489, 0.9206], ["Si", 0.8879, 0.3664, 0.858], ["Si", 0.6698, 0.3314, 0.5545], ["Si", 0.5845, 0.0601, 0.8493], ["N", 0.9096, 0.0095, 0.6363], ["Mg", 0.8501, 0.2863, 0.9281], ["O", 0.8963, 0.3117, 0.7293], ["Mg", 0.8495, 0.4696, 0.7154], ["N", 0.3283, 0.3298, 0.8123], ["Si", 0.538, 0.9634, 0.6163], ["Mg", 0.7509, 0.5566, 0.8765], ["Mg", 0.5014, 0.7006, 0.7625], ["O", 0.8601, 0.8592, 0.7999], ["Mg", 0.3754, 0.8206, 0.6713], ["Mg", 0.5858, 0.5655, 0.5054], ["O", 0.2984, 0.918, 0.8372], ["O", 0.6688, 0.1875, 0.7637], ["O", 0.687, 0.3462, 0.6016], ["Mg", 0.5647, 0.2309, 0.6272], ["O", 0.8656, 0.645, 0.7283], ["Mg", 0.8, 0.1081, 0.6086], ["O", 0.3039, 0.9583, 0.7655], ["Mg", 0.4677, 0.9525, 0.7903], ["Mg", 0.3896, 0.4433, 0.7726], ["O", 0.4186, 0.1891, 0.5057], ["O", 0.6252, 0.2057, 0.5446], ["N", 0.0999, 0.8971, 0.7894], ["N", 0.9862, 0.3469, 0.8943], ["O", 0.0646, 0.6913, 0.6535], ["O", 0.2196, 0.0809, 0.7069], ["Mg", 0.2539, 0.1433, 0.498], ["O", 0.449, 0.4905, 0.4729], ["O", 0.5164, 0.9797, 0.7371], ["O", 0.5183, 0.3509, 0.8911], ["O", 0.0922, 0.2348, 0.9519], ["Si", 0.9167, 0.8879, 0.5058], ["O", 0.78, 0.7785, 0.6707], ["Si", 0.1572, 0.7872, 0.6405], ["O", 0.397, 0.2167, 0.7468], ["Si", 0.9654, 0.9267, 0.7747], ["Mg", 0.154, 0.914, 0.7258], ["Mg", 0.7416, 0.7633, 0.615], ["O", 0.4381, 0.5619, 0.615], ["O", 0.4724, 0.1025, 0.824], ["Mg", 0.5741, 0.124, 0.4965], ["Mg", 0.2479, 0.9978, 0.584], ["O", 0.8585, 0.7887, 0.5783], ["Mg", 0.7569, 0.5061, 0.6187], ["O", 0.2631, 0.6962, 0.8239], ["O", 0.5121, 0.548, 0.788], ["Mg", 0.8635, 0.9326, 0.6858], ["Mg", 0.0155, 0.141, 0.6339], ["O", 0.9803, 0.2617, 0.5089], ["O", 0.2373, 0.3038, 0.4756], ["Mg", 0.236, 0.233, 0.7733], ["N", 0.1271, 0.8557, 0.5977], ["O", 0.3005, 0.8445, 0.5481], ["Mg", 0.3125, 0.1745, 0.8456], ["Mg", 0.3686, 0.3796, 0.9168], ["Mg", 0.0222, 0.6499, 0.7085], ["O", 0.1515, 0.0949, 0.4504], ["Mg", 0.7757, 0.0231, 0.4624], ["Mg", 0.9778, 0.7448, 0.9117], ["Mg", 0.6052, 0.509, 0.7164], ["O", 0.1323, 0.4585, 0.8329], ["Mg", 0.4548, 0.4367, 0.5779], ["Si", 0.7845, 0.9108, 0.8379], ["Si", 0.2787, 0.6473, 0.7222], ["O", 0.8705, 0.004, 0.8593], ["Mg", 0.527, 0.6876, 0.5853], ["Mg", 0.3824, 0.3525, 0.4981], ["O", 0.5759, 0.6034, 0.8804], ["N", 0.2241, 0.2881, 0.8846], ["N", 0.5919, 0.1316, 0.9662], ["Mg", 0.7533, 0.0452, 0.7705], ["O", 0.8352, 0.6458, 0.9178], ["O", 0.7019, 0.6083, 0.8176], ["Mg", 0.6902, 0.0825, 0.9176], ["O", 0.6724, 0.6251, 0.5955], ["O", 0.4719, 0.7915, 0.8142], ["O", 0.2559, 0.7015, 0.4758], ["O", 0.37, 0.745, 0.8856], ["Mg", 0.287, 0.2976, 0.6203], ["Mg", 0.3564, 0.6078, 0.5049], ["Si", 0.3497, 0.7877, 0.8413], ["O", 0.0173, 0.6327, 0.8006], ["O", 0.5809, 0.4296, 0.539], ["O", 0.1863, 0.1023, 0.5459], ["N", 0.7279, 0.463, 0.7581], ["Si", 0.7508, 0.6745, 0.7009], ["Mg", 0.2119, 0.4346, 0.708], ["O", 0.8915, 0.2715, 0.8228], ["N", 0.6078, 0.3749, 0.8221], ["N", 0.8621, 0.3809, 0.453], ["O", 0.852, 0.1174, 0.9247], ["N", 0.2827, 0.7215, 0.6197], ["O", 0.9508, 0.9801, 0.539], ["O", 0.6984, 0.9313, 0.9475], ["O", 0.4115, 0.8964, 0.4535], ["O", 0.0615, 0.2309, 0.6814], ["Mg", 0.3762, 0.0582, 0.7261], ["Mg", 0.9538, 0.5196, 0.9323], ["O", 0.4143, 0.8847, 0.9781], ["O", 0.0427, 0.1224, 0.8858], ["Mg", 0.6672, 0.8912, 0.5416], ["O", 0.4917, 0.6898, 0.5273], ["Mg", 0.4639, 0.1371, 0.5595], ["Si", 0.6447, 0.4941, 0.7958], ["O", 0.7412, 0.5446, 0.6768], ["Mg", 0.7186, 0.7743, 0.927], ["N", 0.2928, 0.298, 0.6811], ["O", 0.5515, 0.0005, 0.8899], ["Mg", 0.6083, 0.7272, 0.844], ["Si", 0.2192, 0.7635, 0.5736], ["O", 0.4324, 0.2792, 0.5934], ["O", 0.9772, 0.7647, 0.5074], ["O", 0.9752, 0.8923, 0.7281], ["Mg", 0.7889, 0.3005, 0.7747], ["Mg", 0.616, 0.8745, 0.7068], ["Si", 0.2132, 0.9787, 0.8024], ["O", 0.7351, 0.9913, 0.7154], ["N", 0.0308, 0.467, 0.6939], ["O", 0.0576, 0.5217, 0.4707], ["Mg", 0.0055, 0.1403, 0.8226], ["O", 0.923, 0.0578, 0.7798], ["O", 0.4014, 0.3317, 0.9713], ["O", 0.6286, 0.6051, 0.4507], ["Si", 0.0317, 0.5541, 0.8398], ["O", 0.1614, 0.7151, 0.7318], ["O", 0.7766, 0.888, 0.4993], ["N", 0.9021, 0.3881, 0.9723], ["Si", 0.1987, 0.1861, 0.6781], ["N", 0.2203, 0.4791, 0.6125], ["N", 0.5202, 0.2055, 0.6807], ["O", 0.9415, 0.9577, 0.4632], ["O", 0.5122, 0.9035, 0.6584], ["Si", 0.8552, 0.2945, 0.4923], ["Mg", 0.5256, 0.2368, 0.7896], ["Mg", 0.526, 0.9684, 0.9448], ["Mg", 0.9466, 0.3653, 0.5685], ["O", 0.7403, 0.81, 0.8666], ["O", 0.7773, 0.1862, 0.4782], ["O", 0.63, 0.0701, 0.6143], ["O", 0.9234, 0.5137, 0.5977], ["O", 0.3842, 0.7335, 0.7215], ["Mg", 0.6176, 0.1117, 0.7154], ["O", 0.2825, 0.5793, 0.6788], ["Mg", 0.9578, 0.6655, 0.5657], ["O", 0.4677, 0.4112, 0.7201], ["Si", 0.0916, 0.2525, 0.9042], ["Mg", 0.0491, 0.5217, 0.6378], ["O", 0.9373, 0.2094, 0.5886], ["N", 0.8981, 0.5026, 0.842], ["Mg", 0.1014, 0.3757, 0.4951], ["Si", 0.4269, 0.2844, 0.7042], ["N", 0.7593, 0.3698, 0.8856], ["O", 0.102, 0.4149, 0.5495], ["O", 0.5393, 0.9813, 0.5247], ["O", 0.0725, 0.6274, 0.8791], ["Si", 0.2463, 0.3894, 0.8472], ["Si", 0.1977, 0.5038, 0.5639], ["Mg", 0.1405, 0.7301, 0.7898], ["Si", 0.939, 0.0326, 0.9008], ["N", 0.1571, 0.6427, 0.553], ["Si", 0.0236, 0.3321, 0.7144], ["O", 0.5718, 0.7255, 0.9559], ["O", 0.7952, 0.3543, 0.5322], ["O", 0.4193, 0.0127, 0.5977], ["Si", 0.3093, 0.5815, 0.6313], ["Mg", 0.2454, 0.6214, 0.8867], ["O", 0.6176, 0.0553, 0.447], ["O", 0.9742, 0.9112, 0.9178], ["O", 0.2773, 0.5373, 0.7492], ["O", 0.2135, 0.8641, 0.6745], ["Mg", 0.4289, 0.8582, 0.5119], ["Mg", 0.105, 0.6669, 0.4935], ["Mg", 0.9612, 0.9092, 0.593], ["N", 0.6259, 0.6972, 0.7227], ["O", 0.3278, 0.4874, 0.8678], ["Mg", 0.4872, 0.4815, 0.8528], ["O", 0.5992, 0.8528, 0.5928], ["O", 0.3206, 0.4736, 0.54], ["N", 0.6679, 0.9801, 0.8193], ["O", 0.6498, 0.177, 0.866], ["O", 0.1927, 0.1527, 0.6312], ["Mg", 0.0232, 0.1306, 0.5444], ["O", 0.038, 0.6596, 0.9584], ["O", 0.1301, 0.3226, 0.744], ["N", 0.1831, 0.114, 0.8118], ["O", 0.3356, 0.5473, 0.9386]]}, "structure_after_r2scan": {"lattice_angstrom": [[11.771, 0.0, 0.0], [0.0, 11.771, 0.0], [0.0, 0.0, 34.444]], "sites_fractional": [["Al", 0.0339, 0.0172, 0.4326], ["In", 0.2173, 0.2369, 0.4215], ["Al", 0.9581, 0.4812, 0.4353], ["In", 0.2861, 0.7858, 0.4281], ["Al", 0.4941, 0.9845, 0.4295], ["In", 0.7594, 0.2685, 0.4183], ["Al", 0.5084, 0.5275, 0.4317], ["In", 0.7168, 0.7202, 0.4222], ["As", 0.0939, 0.381, 0.3849], ["As", 0.3844, 0.1267, 0.3876], ["As", 0.1177, 0.8744, 0.3877], ["As", 0.3877, 0.6315, 0.3849], ["As", 0.5963, 0.3782, 0.3865], ["As", 0.8939, 0.1212, 0.3856], ["As", 0.6079, 0.8708, 0.3826], ["As", 0.8867, 0.6257, 0.3879], ["Al", 0.9989, 0.2492, 0.3408], ["In", 0.2503, 0.0012, 0.3431], ["Al", 0.0029, 0.752, 0.3432], ["In", 0.2469, 0.4986, 0.3441], ["Al", 0.4942, 0.2472, 0.3422], ["In", 0.7521, 0.9996, 0.3426], ["Al", 0.4976, 0.7459, 0.3398], ["In", 0.746, 0.4979, 0.3433], ["As", 0.1142, 0.125, 0.299], ["As", 0.3858, 0.375, 0.299], ["As", 0.1142, 0.625, 0.299], ["As", 0.3858, 0.875, 0.299], ["As", 0.6142, 0.125, 0.299], ["As", 0.8858, 0.375, 0.299], ["As", 0.6142, 0.625, 0.299], ["As", 0.8858, 0.875, 0.299], ["Al", 0.0, 0.0, 0.2563], ["In", 0.25, 0.25, 0.2563], ["Al", 0.0, 0.5, 0.2563], ["In", 0.25, 0.75, 0.2563], ["Al", 0.5, 0.0, 0.2563], ["In", 0.75, 0.25, 0.2563], ["Al", 0.5, 0.5, 0.2563], ["In", 0.75, 0.75, 0.2563], ["As", 0.1142, 0.375, 0.2136], ["As", 0.3858, 0.125, 0.2136], ["As", 0.1142, 0.875, 0.2136], ["As", 0.3858, 0.625, 0.2136], ["As", 0.6142, 0.375, 0.2136], ["As", 0.8858, 0.125, 0.2136], ["As", 0.6142, 0.875, 0.2136], ["As", 0.8858, 0.625, 0.2136], ["Al", 0.0, 0.25, 0.1709], ["In", 0.25, 0.0, 0.1709], ["Al", 0.0, 0.75, 0.1709], ["In", 0.25, 0.5, 0.1709], ["Al", 0.5, 0.25, 0.1709], ["In", 0.75, 0.0, 0.1709], ["Al", 0.5, 0.75, 0.1709], ["In", 0.75, 0.5, 0.1709], ["As", 0.1142, 0.125, 0.1282], ["As", 0.3858, 0.375, 0.1282], ["As", 0.1142, 0.625, 0.1282], ["As", 0.3858, 0.875, 0.1282], ["As", 0.6142, 0.125, 0.1282], ["As", 0.8858, 0.375, 0.1282], ["As", 0.6142, 0.625, 0.1282], ["As", 0.8858, 0.875, 0.1282], ["Al", 0.9935, 0.005, 0.0828], ["In", 0.246, 0.2536, 0.0841], ["Al", 0.0076, 0.4971, 0.0851], ["In", 0.2546, 0.742, 0.085], ["Al", 0.5014, 0.0005, 0.0859], ["In", 0.7554, 0.2432, 0.0831], ["Al", 0.5039, 0.4999, 0.085], ["In", 0.7438, 0.7579, 0.0868], ["As", 0.1312, 0.3915, 0.0382], ["As", 0.3923, 0.1334, 0.0439], ["As", 0.1102, 0.8658, 0.0399], ["As", 0.4036, 0.6335, 0.0417], ["As", 0.6055, 0.3659, 0.0414], ["As", 0.8966, 0.1334, 0.0352], ["As", 0.6228, 0.8888, 0.0437], ["As", 0.8808, 0.6247, 0.0475], ["Al", 0.0037, 0.2928, 0.9915], ["In", 0.2854, 0.9696, 0.0119], ["Al", 0.0144, 0.7119, 0.0041], ["In", 0.3089, 0.4806, 0.997], ["Al", 0.5012, 0.2413, 0.9895], ["In", 0.7222, 0.0411, 0.9957], ["Al", 0.5023, 0.7791, 0.9986], ["In", 0.7787, 0.4618, 0.0105], ["Si", 0.617, 0.3222, 0.8697], ["Mg", 0.8309, 0.6065, 0.7911], ["Mg", 0.4508, 0.6491, 0.9229], ["Si", 0.8683, 0.3692, 0.8605], ["Si", 0.6563, 0.3377, 0.5556], ["Si", 0.5628, 0.0654, 0.8509], ["N", 0.8844, 0.0192, 0.6381], ["Mg", 0.8318, 0.2884, 0.9311], ["O", 0.8779, 0.3189, 0.7317], ["Mg", 0.8269, 0.4751, 0.7169], ["N", 0.3111, 0.336, 0.814], ["Si", 0.5162, 0.9706, 0.6181], ["Mg", 0.7327, 0.5597, 0.8781], ["Mg", 0.4785, 0.7068, 0.7635], ["O", 0.8401, 0.8625, 0.8055], ["Mg", 0.3511, 0.8304, 0.6724], ["Mg", 0.5705, 0.5712, 0.5083], ["O", 0.2752, 0.9237, 0.8414], ["O", 0.6471, 0.192, 0.7677], ["O", 0.6754, 0.3524, 0.6027], ["Mg", 0.5494, 0.2434, 0.6298], ["O", 0.8433, 0.6509, 0.7307], ["Mg", 0.7771, 0.1208, 0.6099], ["O", 0.2817, 0.9577, 0.7689], ["Mg", 0.4513, 0.9569, 0.7925], ["Mg", 0.3647, 0.4561, 0.7754], ["O", 0.4051, 0.1895, 0.5091], ["O", 0.6142, 0.211, 0.5465], ["N", 0.077, 0.901, 0.7941], ["N", 0.9676, 0.3488, 0.8967], ["O", 0.041, 0.7002, 0.6554], ["O", 0.1956, 0.0887, 0.7105], ["Mg", 0.2401, 0.1458, 0.5006], ["O", 0.4367, 0.4935, 0.4746], ["O", 0.4932, 0.9875, 0.7391], ["O", 0.4989, 0.349, 0.8932], ["O", 0.0792, 0.2339, 0.9528], ["Si", 0.9035, 0.8945, 0.507], ["O", 0.7618, 0.7849, 0.673], ["Si", 0.1331, 0.7957, 0.6418], ["O", 0.3781, 0.2196, 0.7481], ["Si", 0.9432, 0.9312, 0.7793], ["Mg", 0.1286, 0.9192, 0.7285], ["Mg", 0.7185, 0.7703, 0.6183], ["O", 0.4176, 0.571, 0.6173], ["O", 0.4508, 0.1082, 0.8261], ["Mg", 0.5613, 0.1235, 0.4996], ["Mg", 0.2283, 0.0039, 0.5855], ["O", 0.8238, 0.8063, 0.5776], ["Mg", 0.7382, 0.5133, 0.6202], ["O", 0.2401, 0.7027, 0.8281], ["O", 0.4915, 0.5555, 0.7909], ["Mg", 0.8415, 0.9424, 0.6888], ["Mg", 0.994, 0.1493, 0.6362], ["O", 0.9664, 0.2683, 0.5105], ["O", 0.2257, 0.3062, 0.4778], ["Mg", 0.2171, 0.2397, 0.7744], ["N", 0.102, 0.8599, 0.5982], ["O", 0.2828, 0.8519, 0.5503], ["Mg", 0.2945, 0.1785, 0.8465], ["Mg", 0.3512, 0.3808, 0.9192], ["Mg", 0.9991, 0.6563, 0.7104], ["O", 0.1441, 0.0964, 0.4517], ["Mg", 0.7626, 0.0267, 0.464], ["Mg", 0.9626, 0.7462, 0.9128], ["Mg", 0.5822, 0.5132, 0.7179], ["O", 0.1127, 0.46, 0.8349], ["Mg", 0.4378, 0.4443, 0.5804], ["Si", 0.7562, 0.9107, 0.8414], ["Si", 0.2547, 0.6579, 0.7237], ["O", 0.8273, 0.0051, 0.8685], ["Mg", 0.5079, 0.6946, 0.5875], ["Mg", 0.3705, 0.3551, 0.501], ["O", 0.5562, 0.6009, 0.8825], ["N", 0.2053, 0.2896, 0.886], ["N", 0.5913, 0.1375, 0.9665], ["Mg", 0.7312, 0.0499, 0.7735], ["O", 0.8206, 0.6472, 0.92], ["O", 0.6831, 0.6116, 0.8196], ["Mg", 0.685, 0.0785, 0.9148], ["O", 0.6544, 0.6316, 0.5963], ["O", 0.4483, 0.7961, 0.8164], ["O", 0.2392, 0.7019, 0.4763], ["O", 0.3538, 0.7495, 0.8882], ["Mg", 0.2687, 0.3021, 0.6224], ["Mg", 0.3394, 0.6109, 0.5065], ["Si", 0.3291, 0.7948, 0.8443], ["O", 0.998, 0.6343, 0.8021], ["O", 0.5638, 0.4336, 0.5412], ["O", 0.1676, 0.1105, 0.5482], ["N", 0.7051, 0.4674, 0.7595], ["Si", 0.7291, 0.6811, 0.7031], ["Mg", 0.1947, 0.4423, 0.7097], ["O", 0.8722, 0.2768, 0.8248], ["N", 0.5891, 0.3808, 0.8247], ["N", 0.8512, 0.3852, 0.4533], ["O", 0.842, 0.1172, 0.9317], ["N", 0.2596, 0.7299, 0.6219], ["O", 0.9325, 0.9887, 0.54], ["O", 0.6868, 0.9302, 0.9483], ["O", 0.403, 0.897, 0.4564], ["O", 0.0416, 0.2396, 0.6833], ["Mg", 0.3495, 0.0608, 0.7305], ["Mg", 0.9431, 0.5202, 0.9314], ["O", 0.411, 0.8882, 0.9808], ["O", 0.0195, 0.1247, 0.8862], ["Mg", 0.6686, 0.8906, 0.5468], ["O", 0.4726, 0.6927, 0.5299], ["Mg", 0.4528, 0.1441, 0.5633], ["Si", 0.624, 0.499, 0.7977], ["O", 0.7206, 0.5523, 0.6784], ["Mg", 0.7019, 0.7716, 0.9283], ["N", 0.2745, 0.3021, 0.6831], ["O", 0.5332, 0.007, 0.892], ["Mg", 0.5827, 0.7241, 0.8456], ["Si", 0.1996, 0.7701, 0.575], ["O", 0.4163, 0.287, 0.5961], ["O", 0.9621, 0.7703, 0.5113], ["O", 0.9506, 0.901, 0.7324], ["Mg", 0.7678, 0.3056, 0.7766], ["Mg", 0.5933, 0.8825, 0.7089], ["Si", 0.1917, 0.9828, 0.8056], ["O", 0.7127, 0.9982, 0.7185], ["N", 0.0101, 0.4755, 0.6954], ["O", 0.0441, 0.5244, 0.4727], ["Mg", 0.9908, 0.152, 0.8232], ["O", 0.8996, 0.0614, 0.7857], ["O", 0.3933, 0.3329, 0.974], ["O", 0.6195, 0.6072, 0.4536], ["Si", 0.0118, 0.5554, 0.8411], ["O", 0.1374, 0.7257, 0.7335], ["O", 0.7645, 0.8909, 0.4995], ["N", 0.8938, 0.3902, 0.9744], ["Si", 0.1782, 0.1922, 0.6806], ["N", 0.2007, 0.4869, 0.6147], ["N", 0.5139, 0.2289, 0.6839], ["O", 0.933, 0.9607, 0.4643], ["O", 0.4881, 0.9151, 0.6608], ["Si", 0.8425, 0.3013, 0.4932], ["Mg", 0.5026, 0.2457, 0.7917], ["Mg", 0.5182, 0.9765, 0.947], ["Mg", 0.9295, 0.3763, 0.5702], ["O", 0.7118, 0.8076, 0.869], ["O", 0.767, 0.1907, 0.4794], ["O", 0.6057, 0.0798, 0.6155], ["O", 0.9037, 0.5274, 0.5983], ["O", 0.3603, 0.7437, 0.723], ["Mg", 0.596, 0.1209, 0.7184], ["O", 0.2603, 0.5876, 0.6808], ["Mg", 0.9305, 0.6813, 0.5666], ["O", 0.4393, 0.4216, 0.7238], ["Si", 0.0734, 0.2542, 0.9053], ["Mg", 0.0286, 0.5323, 0.6392], ["O", 0.9185, 0.2201, 0.5905], ["N", 0.8785, 0.5054, 0.8447], ["Mg", 0.0896, 0.3793, 0.4972], ["Si", 0.4084, 0.293, 0.7066], ["N", 0.7408, 0.3707, 0.8885], ["O", 0.0854, 0.4208, 0.5514], ["O", 0.5376, 0.98, 0.5282], ["O", 0.0527, 0.6278, 0.8807], ["Si", 0.2274, 0.3922, 0.8491], ["Si", 0.181, 0.5099, 0.5658], ["Mg", 0.1197, 0.7343, 0.7922], ["Si", 0.9216, 0.0338, 0.9039], ["N", 0.1436, 0.648, 0.5541], ["Si", 0.0042, 0.3413, 0.7161], ["O", 0.5613, 0.7194, 0.958], ["O", 0.7801, 0.3628, 0.5325], ["O", 0.3978, 0.0186, 0.5989], ["Si", 0.2882, 0.5901, 0.6333], ["Mg", 0.2257, 0.6276, 0.8855], ["O", 0.605, 0.0594, 0.4495], ["O", 0.9654, 0.9132, 0.9191], ["O", 0.2529, 0.5501, 0.7518], ["O", 0.1876, 0.8738, 0.6758], ["Mg", 0.4207, 0.8631, 0.5163], ["Mg", 0.0892, 0.6705, 0.4955], ["Mg", 0.9359, 0.9201, 0.5946], ["N", 0.6032, 0.7044, 0.7241], ["O", 0.3071, 0.4895, 0.8708], ["Mg", 0.4663, 0.4805, 0.8549], ["O", 0.5779, 0.8579, 0.5964], ["O", 0.3043, 0.477, 0.5421], ["N", 0.6425, 0.9807, 0.8213], ["O", 0.633, 0.1801, 0.8665], ["O", 0.1719, 0.1572, 0.6338], ["Mg", 0.0052, 0.1395, 0.5466], ["O", 0.0282, 0.6616, 0.959], ["O", 0.1111, 0.3321, 0.7457], ["N", 0.1647, 0.1203, 0.8128], ["O", 0.3243, 0.5462, 0.9419]]}, "definitions": "The barrier for holes is the channel's valence edge less the insulator's, and that for electrons is the insulator's conduction edge less the channel's. By our own rule, the glass's valence edge passes over one filled level for every 20 anions, which in oxides usually puts it 0.2 to 0.7 eV under the highest, and with nitrogen can put it further. Its conduction edge passes over up to as many empty levels that are spread over fewer than ten atoms.", "run_times": ["r²SCAN and HSE06 on the channel's crystal in our DFT code (8 atoms): 322 s on 16 vCPUs (Intel Xeon).", "melt, quench and vibrations of the glass with PET-MAD, 6 runs (131 atoms): 1,173 to 3,138 s each on 4 vCPUs (AMD EPYC, Intel Xeon).", "r²SCAN relaxation of the glass in our DFT code, 6 runs (131 atoms): 105 to 505 s each on 16 vCPUs (AMD EPYC, Intel Xeon).", "levels of the glass in our DFT code, once with HSE06 and twice with dielectric-dependent PBE0, 6 runs (131 atoms): 278 to 562 s each on 16 vCPUs (AMD EPYC, Intel Xeon).", "melt and quench of the insulator on the channel with PET-MAD, 10 runs (280 atoms): 535 to 1,618 s each on 16 vCPUs (AMD EPYC, Intel Xeon).", "r²SCAN relaxation of the stack in our DFT code, 10 runs (280 atoms): 223 to 1,150 s each on 16 vCPUs (AMD EPYC, Intel Xeon)."]}